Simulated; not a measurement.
{"formula": "Y6OsO12", "space_group": "R-3", "property": "relaxed structure and formation energy", "method": {"name": "r²SCAN", "program": "dft", "known_error": "On oxides and halides in our tests, it missed measured formation enthalpies by 0.07 eV per atom and volumes by 1% on average. Its competing phases and elements may have used any of our builds. Put on one zero, their energies agreed within 0.13 meV per atom in nine of ten, but about one magnetic run in fifty ended in another state."}, "notes": ["A learned potential took the relaxation's first steps, and DFT finished it. No distortion of lower symmetry was looked for, except any that an order of spins or orbitals brings, so the crystal may be unstable against one.", "The values with spin–orbit coupling rest on a further run, with no atom moved and the spins started along c. All the others leave it out.", "The hull is built from a list of measured and predicted phases of these elements, in the same method. Most of those were relaxed by a learned potential and then loosely by DFT, which in a few left the potential's cell as it was.", "In our tests the cohesive energies of 22 transition metals missed by 0.4 eV per atom on average, and a compound carries its elements' errors in proportion.", "A label such as O1 counts that element's sites, in the structure's order.", "The formation energy is relative to hcp Y (ferromagnetic in r²SCAN, unlike the real metal; the moments lower that metal by about 40 meV per Y atom), hcp Os and O₂ molecules.", "Our list of phases has no other structure of this formula, so none was compared.", "Its gap is called direct or indirect in the zone of the magnetic cell, which is twice as large as the crystal's primitive cell and folds its bands.", "The magnetic orders were compared without spin–orbit coupling, which is strong on Os, and can change which is lowest.", "r²SCAN can choose the wrong magnetic order, or give one to a crystal that really has none."], "caution": "Some of these results are doubtful; see the notes after them.", "values": {"formation_energy_eV_per_atom": -3.332, "energy_above_hull_meV_per_atom": 0, "cohesive_energy_eV_per_atom": 6.85, "band_gap_eV": 0.32, "gap_is_direct": true, "least_direct_gap_eV": 0.32, "density_g_per_cm3": 5.94, "volume_Å3_per_atom": 13.48, "magnetic_order": "antiferromagnetic", "kind_of_order_is_decided_in_this_method": false, "net_moment_μB_per_formula_unit": 0.0, "formation_energy_with_spin_orbit_eV_per_atom": -3.335, "band_gap_with_spin_orbit_eV": 0.34, "dimensions_of_bonding": 3, "is_polar": false, "nearest_neighbours_Å": {"Os–O": 1.94, "Y–O": 2.19}, "neighbours": {"Y": "7 O at 2.19 to 2.65 Å", "Os": "6 O at 1.94 Å [OsO₆ octahedron, angles 86 to 94°]", "O1": "4 Y at 2.19 to 2.29 Å", "O2": "1 Os at 1.94 Å and 3 Y (1 at 2.38, 1 at 2.42 and 1 at 2.65 Å)"}, "shortest_distances_of_other_pairs_Å": {"Y–Y": 3.54, "Y–Os": 3.59}, "lowest_mixture_of_other_formulas": [{"formula": "Y2O3", "space_group": "Ia-3", "share_of_atoms": 0.395, "formation_energy_eV_per_atom": -3.871, "structure_is_from": "the Materials Project"}, {"formula": "Y3OsO8", "space_group": "P2_1/c", "share_of_atoms": 0.316, "formation_energy_eV_per_atom": -2.85, "structure_is_by_analogy": true}, {"formula": "Y3OsO7", "space_group": "C222_1", "share_of_atoms": 0.289, "formation_energy_eV_per_atom": -3.063, "structure_is_from": "Alexandria"}], "energy_above_that_mixture_meV_per_atom": -17}, "structure": {"cell": {"a": 9.76, "c": 9.317}, "sites": [["Y", "18f", 0.0424, 0.2544, 0.6444], ["Os", "3a", 0, 0, 0], ["O", "18f", 0.0322, 0.2239, 0.4007], ["O", "18f", 0.0396, 0.1843, 0.8892]], "relaxed_in": "r²SCAN", "before_relaxation": {"source": "a calculated one from the Open Quantum Materials Database", "space_group": "R-3", "cell": {"a": 9.775, "c": 9.326}, "sites": [["Y", "18f", 0.0425, 0.2549, 0.6442], ["Os", "3a", 0, 0, 0], ["O", "18f", 0.0328, 0.2229, 0.4002], ["O", "18f", 0.039, 0.1854, 0.8882]]}}, "notes_on_the_results": {"notes": ["Through its 7 O, Y shares edges with 8 Y and 1 Os, and corners with 2 Y and 1 Os. Through its 6 O, Os shares edges with 6 Y, and corners with 6 Y.", "The relaxed crystal is itself among the listed phases, one from OQMD.", "The magnetic order is undecided, since the lowest states are too close to rank with confidence.", "A distortion to a lower symmetry strains the crystal by up to 0.7% and shifts atoms by up to 0.05 Å, which is averaged out in the structure that is given. Before that averaging, Os has 6 O (4 at 1.92 and 2 at 1.98 Å).", "Spin–orbit coupling changes the gap by at most a third, and on average narrows the direct gaps by under a third of the least one, so the bands are taken not to be inverted by it. Its band edges weren't searched for again with spin–orbit coupling, so its gap with that may be too wide.", "Without a U, the gap in r²SCAN of a compound with moments on an open d shell can be several times too narrow."]}, "run_times": {"relaxation_and_ground_state": ["The learned potential PET-MAD, first guess at the structure, which DFT may not use (19 atoms): 13 s on 4 vCPUs (Intel Xeon).", "r²SCAN single point, 7 runs: from 9 s (19 atoms, 54 k-points, spin-polarised) to 2.7 min (38 atoms, 64 k-points, spin-polarised, light settings) on 4 vCPUs, summing to 4.6 min.", "r²SCAN single point, 13 runs (spin-polarised): from 9 s (19 atoms, 96 k-points, light settings) to 88 s (38 atoms, 56 k-points, light settings) on 16 vCPUs, summing to 6.4 min.", "r²SCAN single point (38 atoms, 100 k-points, spin-polarised): 4 s on one H100 GPU.", "r²SCAN relaxation, 3 runs (spin-polarised): from 16 s (19 atoms, 160 k-points, 5 steps) to 3.2 min (38 atoms, 40 k-points, 9 steps) on 16 vCPUs (Intel Xeon), summing to 4.1 min.", "r²SCAN relaxation (19 atoms, 75 k-points, spin-polarised, 8 steps): 3.8 min on 4 vCPUs (Intel Xeon Platinum 8259CL).", "r²SCAN single point with band energies (38 atoms, 100 k-points, bands at 170 k-points, spin-polarised): 2.9 min on 16 vCPUs (Intel Xeon).", "r²SCAN single point with band energies (38 atoms, 100 k-points, bands at 30 k-points, spin-polarised): 4 s on one H100 GPU.", "r²SCAN single point with band energies (38 atoms, 32 k-points, bands at 14 k-points, spin-polarised): 89 s on 4 vCPUs (Intel Xeon 6975P-C).", "r²SCAN+SOC single point with band energies (38 atoms, 32 k-points, bands at 14 k-points): 35 s on 16 vCPUs (AMD EPYC 9R05).", "Together these used 4.4 vCPU-hours and 8 s of an H100."]}}